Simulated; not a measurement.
{"material": "amorphous SiO₂/largely crystalline HfO₂ with an oxide layer of 75% Ba and 25% Lu", "family": "dipole layers between amorphous silica and largely crystalline hafnia", "design": {"dopant": "Ba", "codopant": "Lu", "share": 25}, "added_cations_1e14_per_cm2": {"Ba": 5.44, "Lu": 1.81}, "method": "Learned potentials made this structure. NEP89 quenched the two films, and PET-MAD relaxed them, and then, with every mass set to 25 u, melted the middle of the stack at 5000 K, held it at 3200 K for 4.5 ps, cooled it to 1400 K in 9 ps and then to 100 K, and relaxed it. r²SCAN at 500 eV (PAW, Γ point, dipole correction) then relaxed it for up to 12 steps, towards 0.12 eV/Å. Atoms tagged 0 stayed where the potentials put them, and those tagged 2 moved as one body. The undoped stacks' and crystalline oxides' values were calculated beforehand in the DFT code, with the same PAW files. A threshold shift is the vacuum step of a blank, which is the same stack with a layer of HfO₂, less this stack's.", "check_against_measurements": "This method missed its check: for six elements, differences between mean shifts were 0.32 V off, where 0.25 was allowed and predicting no change gives 0.44. That supports a large change's direction, and not its size. The other quantities are unchecked. No measured shift was compared for Ba. No measured shift was compared for Lu.", "limits": "There is no silicon channel, gate metal or fixed charge, and the layer was put at the interface by hand. The potentials have no explicit long-range electrostatics. PET-MAD's energies favour large dipoles more than r²SCAN's do, so it probably exaggerates differences between layers. The slab's free faces can set its gap. The melt's height is fixed by an assumed volume for each oxide, which the added thickness mostly repeats.", "note": "This is one small glass. Its step scatters from glass to glass by 0.6 to 1.2 V, depending on the layer, so only the mean of many is a prediction. A state's shares are as the DFT code divides it among the atoms, and another division would give other shares.", "zero_of_the_shifts": "The blank only adds HfO₂ to HfO₂, which should shift nothing, yet its vacuum step lies 0.26 ± 0.05 V from that of the stack with no layer, for an unknown cause. So the zero of these shifts is unsure by about that much, and those from the blank were mostly more negative than the measured ones.", "threshold_shift_of_all_cells_V": {"mean": -1.091, "standard_error": 0.083, "cells": 128, "mean_from_the_stack_with_no_layer": -0.827}, "r2SCAN": {"vacuum_step_hafnia_less_silica_eV": 0.36, "slab_gap_eV": 3.596, "highest_filled_state_shares": {"Si": 0.0, "O": 0.94, "Hf": 0.05, "Ba": 0.0, "Lu": 0.0}, "lowest_empty_state_shares": {"Si": 0.17, "O": 0.63, "Hf": 0.01, "Ba": 0.18, "Lu": 0.01}, "threshold_shift_V": -1.887, "largest_force_left_eV_per_angstrom": 0.291, "dopants": {"Ba": {"effective_coordination_number": 5.82, "oxygen_bond_angstrom": 2.719, "share_of_its_oxygens_on_Si": 0.36, "share_of_its_oxygens_on_Hf": 0.64}, "Lu": {"effective_coordination_number": 5.73, "oxygen_bond_angstrom": 2.224, "share_of_its_oxygens_on_Si": 0.09, "share_of_its_oxygens_on_Hf": 0.91}}, "Si_O_Si_bridges": 46, "oxygens_on_one_Si": 4, "O_O_bonds": 0}, "structure_from_the_learned_potentials": {"cell_angstrom": [10.5, 10.5, 29.0], "elements": "Si O O O O O O O O O Si O Si O O Si Si Si O O O O Si O O O O O Si O O Si O O O Si Si O O O O O O O O Si O Si O O Si Si Si O Si Si Si Si O O Si O O Si O O O Si O O Si O O O Hf Hf Hf O O Hf Hf O O O O Hf O O O Hf O O Hf O O O Hf O O Hf Hf Hf O Hf O O O O Hf O Hf O O O Hf Hf O O O O Hf O Hf O Hf O O O O Hf O O O O O O O Hf O O O O Hf Hf O Ba O O Ba O O Ba Ba Lu Ba O O Ba Lu O O", "tags": "10111111100010110000100100100100111111000100100010111111100011001100011121121111111122221112121212122121122122222111212221212212122211211121122211111111111111111", "positions_angstrom": [[6.84, 4.288, 11.389], [1.604, 3.578, 8.412], [9.043, 1.69, 9.276], [2.239, 3.071, 10.814], [7.782, 5.528, 11.781], [8.108, 9.836, 9.771], [7.005, 0.013, 12.314], [5.937, 4.618, 10.066], [5.556, 9.485, 10.399], [5.848, 6.997, 8.774], [1.526, 3.075, 6.878], [8.261, 9.441, 5.147], [9.212, 2.44, 10.67], [1.726, 1.472, 6.813], [9.986, 6.801, 11.596], [0.924, 6.835, 10.866], [8.939, 3.014, 5.793], [4.393, 4.19, 6.82], [9.164, 0.213, 7.27], [5.529, 4.785, 5.762], [3.982, 1.094, 10.246], [5.599, 0.946, 5.976], [9.341, 0.075, 5.653], [0.037, 9.685, 12.79], [7.541, 5.536, 7.332], [2.897, 3.779, 6.215], [4.387, 3.768, 14.896], [0.413, 10.182, 5.391], [8.28, 0.438, 8.591], [2.03, 7.132, 12.018], [4.138, 5.215, 8.053], [7.196, 8.347, 5.779], [1.428, 5.473, 10.187], [7.568, 8.093, 11.561], [0.66, 10.381, 10.107], [0.527, 0.226, 11.72], [1.481, 9.263, 9.253], [5.956, 4.058, 12.728], [1.435, 9.415, 7.631], [3.192, 10.084, 5.743], [8.231, 4.339, 5.09], [9.951, 1.511, 11.793], [5.116, 2.912, 7.516], [6.744, 0.899, 8.306], [8.42, 6.713, 9.49], [7.1, 5.345, 5.772], [7.702, 2.66, 6.817], [7.386, 6.855, 8.275], [3.0, 9.227, 9.832], [7.171, 6.848, 5.092], [1.213, 3.927, 9.916], [4.966, 5.754, 9.36], [3.063, 1.825, 11.373], [4.064, 6.33, 10.555], [4.325, 10.122, 9.579], [8.448, 6.833, 11.108], [7.08, 9.567, 11.038], [1.708, 10.411, 6.374], [7.702, 8.119, 7.309], [9.097, 1.572, 5.002], [4.459, 3.801, 13.306], [3.474, 5.056, 12.832], [4.488, 10.1, 7.972], [6.295, 1.896, 7.114], [0.833, 7.849, 9.625], [2.056, 0.774, 12.086], [5.653, 8.899, 5.797], [4.717, 10.113, 6.362], [10.487, 3.394, 6.304], [3.989, 2.387, 12.596], [3.566, 6.556, 12.082], [4.404, 7.499, 13.048], [4.679, 5.94, 23.998], [1.427, 5.92, 20.172], [2.03, 10.239, 16.476], [6.118, 9.443, 22.472], [10.121, 2.373, 18.279], [3.826, 4.777, 18.54], [3.599, 9.503, 20.309], [7.595, 0.764, 19.824], [2.331, 7.841, 19.848], [1.099, 0.802, 18.184], [2.321, 8.517, 15.489], [1.117, 2.363, 20.34], [2.237, 5.942, 23.947], [0.867, 2.442, 22.466], [9.93, 9.442, 23.998], [5.003, 0.693, 22.18], [3.569, 2.262, 19.582], [7.76, 4.122, 19.845], [1.179, 3.989, 18.278], [10.252, 7.692, 22.184], [5.026, 9.372, 18.891], [5.004, 7.691, 22.185], [2.682, 1.141, 15.385], [10.253, 4.193, 22.182], [7.345, 7.921, 16.427], [2.237, 2.442, 23.94], [0.022, 9.696, 16.286], [8.783, 4.19, 23.575], [6.12, 2.442, 22.476], [2.463, 3.93, 19.818], [9.93, 5.941, 23.998], [7.864, 7.713, 19.914], [3.463, 10.363, 17.929], [5.003, 4.19, 22.184], [2.279, 0.689, 21.984], [7.782, 2.987, 11.199], [0.868, 5.943, 22.472], [2.237, 9.445, 23.945], [3.531, 4.189, 23.572], [7.488, 2.444, 23.954], [7.531, 4.187, 21.991], [8.877, 0.736, 18.195], [5.423, 5.941, 18.458], [0.029, 5.835, 18.472], [7.531, 0.697, 21.991], [9.024, 6.038, 19.986], [7.53, 7.691, 21.99], [4.678, 9.441, 23.996], [3.531, 0.69, 23.57], [6.453, 2.493, 20.357], [6.117, 5.94, 22.474], [8.909, 2.462, 19.967], [3.532, 7.69, 23.573], [7.488, 9.445, 23.945], [6.328, 9.414, 20.441], [2.281, 4.193, 21.986], [1.071, 9.453, 20.269], [8.782, 7.691, 23.574], [9.931, 2.44, 23.995], [10.252, 0.691, 22.18], [6.49, 9.401, 15.54], [6.585, 4.289, 18.171], [4.678, 2.439, 23.998], [3.955, 7.49, 18.664], [9.913, 2.561, 16.268], [2.397, 0.672, 19.828], [7.488, 5.943, 23.947], [9.154, 4.286, 18.232], [6.462, 7.909, 18.398], [2.28, 7.691, 21.99], [0.868, 9.442, 22.47], [8.783, 0.691, 23.574], [8.7, 7.394, 15.096], [8.756, 0.119, 14.308], [1.081, 7.72, 18.252], [6.083, 6.337, 16.449], [1.571, 3.414, 15.474], [0.313, 5.766, 16.411], [8.787, 9.439, 20.09], [8.235, 4.595, 15.902], [4.689, 10.014, 13.64], [10.151, 9.52, 18.486], [4.901, 2.348, 17.418], [6.175, 0.447, 18.403], [10.183, 3.687, 10.358], [3.821, 6.512, 15.364], [0.226, 7.715, 15.637], [6.346, 5.964, 20.273], [8.952, 7.692, 17.88]]}, "structure_after_r2SCAN": {"cell_angstrom": [10.5, 10.5, 29.0], "elements": "Si O O O O O O O O O Si O Si O O Si Si Si O O O O Si O O O O O Si O O Si O O O Si Si O O O O O O O O Si O Si O O Si Si Si O Si Si Si Si O O Si O O Si O O O Si O O Si O O O Hf Hf Hf O O Hf Hf O O O O Hf O O O Hf O O Hf O O O Hf O O Hf Hf Hf O Hf O O O O Hf O Hf O O O Hf Hf O O O O Hf O Hf O Hf O O O O Hf O O O O O O O Hf O O O O Hf Hf O Ba O O Ba O O Ba Ba Lu Ba O O Ba Lu O O", "tags": "10111111100010110000100100100100111111000100100010111111100011001100011121121111111122221112121212122121122122222111212221212212122211211121122211111111111111111", "positions_angstrom": [[6.811, 4.303, 11.379], [1.604, 3.578, 8.412], [9.024, 1.688, 9.278], [2.129, 3.049, 10.819], [7.781, 5.521, 11.783], [8.114, 9.77, 9.688], [7.107, 0.143, 12.15], [5.86, 4.665, 10.106], [5.531, 9.518, 10.394], [5.848, 6.997, 8.774], [1.526, 3.075, 6.878], [8.261, 9.441, 5.147], [9.181, 2.441, 10.666], [1.726, 1.472, 6.813], [9.948, 6.846, 11.622], [0.87, 6.846, 10.837], [8.939, 3.014, 5.793], [4.393, 4.19, 6.82], [9.164, 0.213, 7.27], [5.529, 4.785, 5.762], [3.933, 1.126, 10.132], [5.599, 0.946, 5.976], [9.341, 0.075, 5.653], [0.025, 9.58, 12.588], [7.541, 5.536, 7.332], [2.897, 3.779, 6.215], [4.158, 3.932, 14.693], [0.413, 10.182, 5.391], [8.28, 0.438, 8.591], [1.945, 7.107, 12.032], [4.138, 5.215, 8.053], [7.196, 8.347, 5.779], [1.341, 5.485, 10.148], [7.482, 8.103, 11.505], [0.624, 10.436, 10.009], [0.516, 0.226, 11.632], [1.466, 9.28, 9.243], [5.972, 4.058, 12.739], [1.435, 9.415, 7.631], [3.192, 10.084, 5.743], [8.231, 4.339, 5.09], [9.962, 1.522, 11.771], [5.116, 2.912, 7.516], [6.744, 0.899, 8.306], [8.415, 6.696, 9.497], [7.1, 5.345, 5.772], [7.702, 2.66, 6.817], [7.386, 6.855, 8.275], [2.975, 9.238, 9.836], [7.171, 6.848, 5.092], [1.157, 3.932, 9.9], [4.923, 5.796, 9.35], [3.043, 1.825, 11.298], [3.914, 6.454, 10.394], [4.302, 10.131, 9.566], [8.397, 6.858, 11.121], [7.09, 9.603, 10.977], [1.708, 10.411, 6.374], [7.702, 8.119, 7.309], [9.097, 1.572, 5.002], [4.405, 3.855, 13.142], [3.421, 4.986, 12.474], [4.488, 10.1, 7.972], [6.295, 1.896, 7.114], [0.786, 7.883, 9.624], [2.045, 0.744, 11.977], [5.653, 8.899, 5.797], [4.717, 10.113, 6.362], [10.487, 3.394, 6.304], [4.026, 2.417, 12.432], [3.522, 6.55, 11.969], [4.435, 7.398, 12.903], [4.71, 6.031, 23.196], [1.435, 6.014, 19.35], [2.01, 10.385, 15.747], [6.148, 9.534, 21.67], [10.15, 2.5, 17.475], [3.865, 4.915, 17.874], [3.642, 9.608, 19.505], [7.629, 0.851, 19.015], [2.387, 7.941, 19.085], [1.083, 0.89, 17.412], [2.419, 8.78, 14.625], [1.09, 2.482, 19.506], [2.268, 6.033, 23.145], [0.898, 2.533, 21.664], [9.96, 9.533, 23.196], [5.034, 0.784, 21.378], [3.543, 2.381, 18.871], [7.831, 4.233, 19.052], [1.23, 4.122, 17.368], [10.282, 7.783, 21.382], [5.077, 9.471, 18.092], [5.035, 7.782, 21.383], [2.61, 1.349, 14.736], [10.284, 4.284, 21.38], [7.335, 7.935, 15.718], [2.268, 2.533, 23.138], [0.025, 9.698, 15.484], [8.814, 4.281, 22.773], [6.151, 2.533, 21.674], [2.409, 4.056, 19.019], [9.96, 6.032, 23.196], [7.925, 7.774, 19.148], [3.487, 10.478, 17.15], [5.034, 4.282, 21.382], [2.31, 0.78, 21.182], [7.757, 3.006, 11.181], [0.899, 6.034, 21.67], [2.268, 9.536, 23.143], [3.562, 4.28, 22.77], [7.519, 2.535, 23.152], [7.562, 4.278, 21.189], [8.909, 0.82, 17.327], [5.497, 6.014, 17.707], [0.031, 6.019, 17.562], [7.562, 0.788, 21.189], [9.088, 6.101, 19.21], [7.561, 7.782, 21.188], [4.709, 9.532, 23.194], [3.562, 0.781, 22.768], [6.5, 2.589, 19.541], [6.148, 6.031, 21.672], [8.947, 2.554, 19.117], [3.563, 7.781, 22.772], [7.518, 9.536, 23.143], [6.358, 9.526, 19.643], [2.312, 4.284, 21.184], [1.102, 9.542, 19.475], [8.813, 7.782, 22.772], [9.962, 2.531, 23.193], [10.282, 0.782, 21.378], [6.472, 9.532, 15.112], [6.652, 4.392, 17.388], [4.709, 2.53, 23.196], [3.994, 7.589, 17.861], [9.829, 2.651, 15.439], [2.414, 0.767, 19.045], [7.519, 6.034, 23.145], [9.21, 4.419, 17.382], [6.499, 7.966, 17.675], [2.311, 7.782, 21.188], [0.899, 9.533, 21.668], [8.814, 0.782, 22.773], [8.635, 7.463, 14.321], [8.615, 0.537, 14.352], [1.193, 7.83, 17.473], [6.03, 6.422, 15.708], [1.409, 3.526, 14.491], [0.42, 6.089, 15.461], [8.82, 9.529, 19.274], [8.167, 4.773, 15.064], [4.625, 9.89, 13.379], [10.193, 9.558, 17.688], [4.887, 2.486, 16.801], [6.222, 0.544, 17.614], [10.126, 3.704, 10.339], [3.283, 6.577, 15.38], [0.204, 7.99, 14.254], [6.417, 6.042, 19.506], [8.975, 7.677, 17.154]]}, "run_times": ["melt and quench of 2 cells with the learned potential PET-MAD, 64 runs (161 atoms): 1,954 to 5,116 s each on 4 vCPUs (AMD EPYC, Intel Xeon).", "r²SCAN relaxation, 128 runs (161 atoms): 110 to 1,022 s each on 16 vCPUs (AMD EPYC, Intel Xeon).", "HSE06 single point, 4 runs (161 atoms): 421 to 685 s each on 16 vCPUs (AMD EPYC, Intel Xeon)."]}